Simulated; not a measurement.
{"material": "monolayer ZrSe₃ on Sn(100)", "family": "contacts to monolayer semiconductors", "design": {"channel": "ZrSe3", "contact": "Sn", "face": null}, "system": "monolayer ZrSe₃ on Sn(100)", "channel": "ZrSe₃", "contact": "Sn", "contact_structure": "white tin", "contact_face": "(100)", "method": "One unstrained sheet on a slab of the contact, relaxed in r²SCAN+rVV10 by our DFT code, with 0.1 eV of Gaussian smearing, from a structure that the learned potential PET-MAD had chosen and relaxed. The Fermi level and the electrostatic potential are from r²SCAN+rVV10 single points in our DFT code. The work of separation is from r²SCAN+rVV10 single points on the whole and its two parts, in our DFT code. The free sheet's HSE06 band edges, from our DFT code, with corrections for spin–orbit coupling and the k-mesh from r²SCAN+rVV10 in VASP 6.6.1 (our patched build), are placed by the electrostatic potential at the sheet's innermost atoms. The values are the cells' weighted mean. The sheet can shift the work function even of this contact's underside, so that is taken from a single point on each bare slab, with the contact's atoms left in place, in r²SCAN+rVV10 in our DFT code. The change in the vacuum level is counted from that bare underside too, so it includes any change that the sheet makes by moving the contact's top atoms.", "check_against_measurements": {"summary": "Against published spectra of 18 monolayers on clean conductors (such as those of Bruix et al.), hole barriers were 0.20 eV off (root mean square, and 0.64 at worst), and the change from one channel to another 0.13 eV off, while three monolayer transistors' electron barriers (Xing et al. and Liu et al.) were 0.16 to 0.63 eV under the calculated ones. The change from one contact to another is much less sure: in those spectra it was 0.23 eV off, no better than predicting no change (0.20), and in devices, mostly of thicker flakes that were calculated as one sheet, it was 0.34 eV off against 0.42, a gain that rests on one laboratory's series, with only 5 of 14 large calculated changes measured at half their size or more. One more measured contact gave no result, as its relaxation didn't settle. A later comparison, with one spectrum each of MoSSe, WSSe, PtTe₂, phosphorene, arsenene and PbI₂ (such as that of Sakano et al.), was worse: their hole barriers were 0.38 eV off (0.73 for phosphorene), and a change of channel 0.41 eV, against 0.73 for predicting none. Beyond those, only the dichalcogenides of Mo and W, PtSe₂, InSe and GaSe were compared. The other properties, the metallic compounds and most of the other contacts weren't.", "properties": {"electron barrier": {"bar": "missed, with an error of 0.23 eV in a change of contact in spectra, against 0.20 for predicting no change, though it met the bar in devices and, over all the spectra, for a change of channel", "least_change_taken_as_resolved": "0.45 eV"}, "hole barrier": {"bar": "missed, with an error of 0.23 eV in a change of contact in spectra, against 0.20 for predicting no change, though it met the bar in devices and, over all the spectra, for a change of channel", "least_change_taken_as_resolved": "0.45 eV"}}, "failed": {"a barrier's change between two contacts, against spectra": "an error in a change of 0.23 eV, against a bar of 0.40 and 0.20 for predicting no change, though it beat that against devices"}}, "limits": "This is an ideal, clean and static contact to an undoped sheet, unlike a metal that is evaporated straight onto one. The free sheet's edges are moved rigidly, which leaves out the contact's screening of the gap and the mixing of their states. Barriers read from transistors can be far lower. Only pure Fe, Co and Ni have spin, and no charge density wave is looked for, though a contact's free top layer can relax into one. A thin slab's work function and the change in its vacuum level swing with its thickness, and the sheet can settle differently on each slab. Here the two slabs' changes are 0.22 eV apart (5.2% of the work function).", "caution": "Some of these results are doubtful; see the notes after them.", "definitions": "The electron barrier is the sheet's conduction edge less the Fermi level, and the hole barrier the Fermi level less its valence edge. The spacing is between the two facing planes of atoms. The work of separation parts the two without letting either relax.", "free_sheet": {"structure": "ZrSe₃ type", "lattice_A": [3.761, 5.448], "ionisation_energy_eV": 5.752, "electron_affinity_eV": 4.528}, "values": {"electron_barrier_eV": 0.528, "hole_barrier_eV": 0.696, "work_function_of_slab_underside_eV": 4.195, "vacuum_level_change_on_adding_sheet_eV": 0.916, "rigid_work_of_separation_J_per_m2": 0.883, "spacing_between_outer_planes_A": 2.959}, "cells": [{"contact_thickness": "4 planes", "contact_strains": [0.0126, -0.0171], "area_A2": 184.42, "weight": 0.5, "values": {"electron_barrier_eV": 0.56, "hole_barrier_eV": 0.664, "work_function_of_slab_underside_eV": 4.125, "vacuum_level_change_on_adding_sheet_eV": 1.024, "rigid_work_of_separation_J_per_m2": 0.88, "spacing_between_outer_planes_A": 2.973}, "largest_force_eV_per_A": 0.033, "structure_from_learned_potential": {"cell_A": [[-3.761, 10.897, 0.0], [-15.044, -5.448, 0.0], [0.0, 0.0, 32.007]], "symbols": ["Zr", "Zr", "Se", "Se", "Se", "Se", "Se", "Se", "Zr", "Zr", "Se", "Se", "Se", "Se", "Se", "Se", "Zr", "Zr", "Se", "Se", "Se", "Se", "Se", "Se", "Zr", "Zr", "Se", "Se", "Se", "Se", "Se", "Se", "Zr", "Zr", "Se", "Se", "Se", "Se", "Se", "Se", "Zr", "Zr", "Se", "Se", "Se", "Se", "Se", "Se", "Zr", "Zr", "Se", "Se", "Se", "Se", "Se", "Se", "Zr", "Zr", "Se", "Se", "Se", "Se", "Se", "Se", "Zr", "Zr", "Se", "Se", "Se", "Se", "Se", "Se", "Sn", "Sn", "Sn", "Sn", "Sn", "Sn", "Sn", "Sn", "Sn", "Sn", "Sn", "Sn", "Sn", "Sn", "Sn", "Sn", "Sn", "Sn", "Sn", "Sn", "Sn", "Sn", "Sn", "Sn", "Sn", "Sn", "Sn", "Sn", "Sn", "Sn", "Sn", "Sn", "Sn", "Sn", "Sn", "Sn", "Sn", "Sn", "Sn", "Sn", "Sn", "Sn", "Sn", "Sn", "Sn", "Sn", "Sn", "Sn", "Sn", "Sn", "Sn", "Sn", "Sn", "Sn", "Sn", "Sn", "Sn", "Sn", "Sn", "Sn", "Sn", "Sn", "Sn", "Sn", "Sn", "Sn", "Sn", "Sn", "Sn", "Sn", "Sn", "Sn", "Sn", "Sn", "Sn", "Sn", "Sn", "Sn", "Sn", "Sn"], "positions_A": [[-27.026, 3.682, 23.365], [-25.153, 6.416, 20.333], [-27.076, 5.092, 18.734], [-25.139, 4.847, 24.99], [-27.002, 7.795, 18.758], [-25.139, 7.935, 24.988], [-27.028, 6.408, 22.322], [-25.133, 9.115, 21.396], [-27.023, 9.115, 23.371], [-25.141, 11.849, 20.329], [-27.021, 10.344, 18.913], [-25.14, 10.286, 24.999], [-27.046, 13.214, 18.854], [-25.145, 13.398, 24.968], [-27.004, 11.838, 22.343], [-25.146, 14.58, 21.36], [-23.266, 3.679, 23.341], [-21.373, 6.388, 20.334], [-23.264, 5.156, 18.747], [-21.39, 4.851, 24.981], [-23.235, 7.637, 18.769], [-21.379, 7.947, 24.983], [-23.262, 6.4, 22.316], [-21.385, 9.133, 21.371], [-23.257, 9.12, 23.358], [-21.409, 11.884, 20.314], [-23.292, 10.475, 18.814], [-21.386, 10.3, 25.0], [-23.292, 13.3, 18.717], [-21.385, 13.389, 24.954], [-23.271, 11.859, 22.314], [-21.394, 14.585, 21.354], [-19.508, 3.682, 23.343], [-17.628, 6.41, 20.334], [-19.484, 5.025, 18.698], [-17.627, 4.843, 24.984], [-19.476, 7.735, 18.805], [-17.629, 7.958, 24.975], [-19.495, 6.402, 22.322], [-17.641, 9.152, 21.384], [-19.513, 9.138, 23.353], [-17.62, 11.855, 20.33], [-19.545, 10.632, 18.748], [-17.631, 10.31, 24.997], [-19.506, 13.118, 18.737], [-17.642, 13.386, 24.963], [-19.517, 11.862, 22.301], [-17.606, 14.577, 21.358], [-15.748, 3.679, 23.333], [-13.88, 6.417, 20.378], [-15.727, 5.017, 18.85], [-13.878, 4.841, 24.988], [-15.75, 7.912, 18.922], [-13.868, 7.951, 24.984], [-15.76, 6.417, 22.342], [-13.851, 9.141, 21.391], [-15.748, 9.14, 23.361], [-13.857, 11.857, 20.324], [-15.758, 10.492, 18.748], [-13.865, 10.303, 25.003], [-15.692, 13.132, 18.728], [-13.871, 13.383, 24.988], [-15.742, 11.848, 22.314], [-13.873, 14.57, 21.395], [-11.986, 3.673, 23.364], [-10.087, 6.391, 20.385], [-11.945, 5.168, 18.77], [-10.104, 4.838, 25.007], [-12.017, 7.639, 18.763], [-10.094, 7.945, 24.971], [-11.984, 6.404, 22.348], [-10.118, 9.133, 21.361], [-1.802, 5.394, 15.696], [0.012, -0.088, 15.796], [-4.798, 4.555, 15.961], [-3.132, -1.026, 15.709], [-7.728, 3.223, 15.707], [-6.125, -2.15, 15.654], [-10.915, 2.232, 15.798], [-9.126, -3.316, 15.749], [-13.932, 1.163, 15.593], [-12.021, -4.361, 16.486], [-17.0, 2.952, 15.706], [-15.168, -2.564, 15.868], [-5.076, 7.504, 15.858], [-3.166, 1.983, 15.698], [-8.113, 6.274, 16.465], [-6.102, 0.803, 15.622], [-11.001, 5.251, 15.75], [-9.086, -0.285, 15.877], [-14.001, 4.089, 15.657], [-12.255, -1.218, 15.78], [-4.324, 7.628, 12.81], [-2.443, 2.18, 12.81], [-7.333, 6.539, 12.81], [-5.452, 1.09, 12.81], [-10.342, 5.449, 12.81], [-8.461, 0.001, 12.81], [-13.35, 4.359, 12.81], [-11.47, -1.089, 12.81], [-16.359, 3.27, 12.81], [-14.479, -2.179, 12.81], [-4.512, 10.624, 12.81], [-2.631, 5.176, 12.81], [-7.521, 9.535, 12.81], [-5.64, 4.086, 12.81], [-10.53, 8.445, 12.81], [-8.649, 2.997, 12.81], [-13.538, 7.355, 12.81], [-11.658, 1.907, 12.81], [-16.547, 6.266, 12.81], [-14.667, 0.817, 12.81], [-3.006, -1.088, 9.897], [-4.887, 4.36, 9.897], [-6.015, -2.178, 9.897], [-7.896, 3.27, 9.897], [-9.024, -3.268, 9.897], [-10.904, 2.181, 9.897], [-12.033, -4.357, 9.897], [-13.913, 1.091, 9.897], [-15.042, -5.447, 9.897], [-16.922, 0.001, 9.897], [-3.194, 1.908, 9.897], [-5.075, 7.356, 9.897], [-6.203, 0.818, 9.897], [-8.084, 6.266, 9.897], [-9.212, -0.272, 9.897], [-11.092, 5.177, 9.897], [-12.221, -1.361, 9.897], [-14.101, 4.087, 9.897], [-15.23, -2.451, 9.897], [-17.11, 2.997, 9.897], [-5.45, 1.092, 7.001], [-7.33, 6.54, 7.001], [-8.458, 0.002, 7.001], [-10.339, 5.45, 7.001], [-11.467, -1.088, 7.001], [-13.348, 4.361, 7.001], [-14.476, -2.177, 7.001], [-16.357, 3.271, 7.001], [-2.441, 2.181, 7.001], [-4.321, 7.63, 7.001], [-5.638, 4.088, 7.0], [-3.757, -1.361, 7.0], [-8.646, 2.998, 7.0], [-6.766, -2.45, 7.0], [-11.655, 1.908, 7.0], [-9.775, -3.54, 7.0], [-14.664, 0.819, 7.0], [-12.784, -4.63, 7.0], [-2.629, 5.177, 7.0], [-0.748, -0.271, 7.0]]}, "structure_after_dft": {"cell_A": [[-3.761, 10.897, 0.0], [-15.044, -5.448, 0.0], [0.0, 0.0, 32.007]], "symbols": ["Zr", "Zr", "Se", "Se", "Se", "Se", "Se", "Se", "Zr", "Zr", "Se", "Se", "Se", "Se", "Se", "Se", "Zr", "Zr", "Se", "Se", "Se", "Se", "Se", "Se", "Zr", "Zr", "Se", "Se", "Se", "Se", "Se", "Se", "Zr", "Zr", "Se", "Se", "Se", "Se", "Se", "Se", "Zr", "Zr", "Se", "Se", "Se", "Se", "Se", "Se", "Zr", "Zr", "Se", "Se", "Se", "Se", "Se", "Se", "Zr", "Zr", "Se", "Se", "Se", "Se", "Se", "Se", "Zr", "Zr", "Se", "Se", "Se", "Se", "Se", "Se", "Sn", "Sn", "Sn", "Sn", "Sn", "Sn", "Sn", "Sn", "Sn", "Sn", "Sn", "Sn", "Sn", "Sn", "Sn", "Sn", "Sn", "Sn", "Sn", "Sn", "Sn", "Sn", "Sn", "Sn", "Sn", "Sn", "Sn", "Sn", "Sn", "Sn", "Sn", "Sn", "Sn", "Sn", "Sn", "Sn", "Sn", "Sn", "Sn", "Sn", "Sn", "Sn", "Sn", "Sn", "Sn", "Sn", "Sn", "Sn", "Sn", "Sn", "Sn", "Sn", "Sn", "Sn", "Sn", "Sn", "Sn", "Sn", "Sn", "Sn", "Sn", "Sn", "Sn", "Sn", "Sn", "Sn", "Sn", "Sn", "Sn", "Sn", "Sn", "Sn", "Sn", "Sn", "Sn", "Sn", "Sn", "Sn", "Sn", "Sn"], "positions_A": [[-27.028, 3.681, 23.337], [-25.156, 6.419, 20.336], [-27.066, 5.061, 18.764], [-25.143, 4.854, 24.956], [-27.019, 7.813, 18.8], [-25.149, 7.945, 24.978], [-27.037, 6.404, 22.332], [-25.143, 9.113, 21.387], [-27.031, 9.115, 23.35], [-25.145, 11.832, 20.329], [-27.031, 10.371, 18.892], [-25.15, 10.296, 24.974], [-27.031, 13.197, 18.85], [-25.156, 13.4, 24.954], [-27.016, 11.835, 22.346], [-25.147, 14.575, 21.354], [-23.27, 3.681, 23.318], [-21.388, 6.396, 20.349], [-23.268, 5.151, 18.784], [-21.396, 4.855, 24.953], [-23.253, 7.663, 18.8], [-21.387, 7.95, 24.976], [-23.273, 6.404, 22.34], [-21.39, 9.126, 21.374], [-23.266, 9.123, 23.346], [-21.399, 11.864, 20.328], [-23.286, 10.454, 18.852], [-21.39, 10.303, 24.978], [-23.284, 13.267, 18.761], [-21.389, 13.394, 24.952], [-23.277, 11.856, 22.333], [-21.398, 14.573, 21.356], [-19.512, 3.677, 23.332], [-17.635, 6.409, 20.342], [-19.499, 5.034, 18.754], [-17.628, 4.849, 24.957], [-19.495, 7.74, 18.849], [-17.631, 7.958, 24.971], [-19.502, 6.394, 22.344], [-17.638, 9.139, 21.382], [-19.514, 9.131, 23.343], [-17.629, 11.841, 20.34], [-19.535, 10.596, 18.79], [-17.63, 10.31, 24.974], [-19.512, 13.117, 18.772], [-17.639, 13.394, 24.957], [-19.518, 11.852, 22.332], [-17.62, 14.568, 21.353], [-15.751, 3.674, 23.322], [-13.883, 6.412, 20.374], [-15.749, 5.013, 18.864], [-13.877, 4.849, 24.958], [-15.751, 7.874, 18.903], [-13.864, 7.955, 24.969], [-15.759, 6.412, 22.352], [-13.863, 9.133, 21.379], [-15.749, 9.136, 23.347], [-13.863, 11.852, 20.316], [-15.757, 10.467, 18.798], [-13.86, 10.307, 24.97], [-15.715, 13.145, 18.753], [-13.875, 13.393, 24.973], [-15.743, 11.847, 22.329], [-13.873, 14.564, 21.38], [-11.99, 3.671, 23.339], [-10.091, 6.381, 20.375], [-11.971, 5.15, 18.805], [-10.111, 4.848, 24.97], [-12.003, 7.648, 18.799], [-10.098, 7.951, 24.954], [-11.988, 6.401, 22.354], [-10.115, 9.128, 21.349], [-1.829, 5.386, 15.714], [-0.058, -0.097, 15.846], [-4.817, 4.527, 15.946], [-3.167, -1.059, 15.736], [-7.751, 3.251, 15.744], [-6.196, -2.124, 15.68], [-10.944, 2.216, 15.846], [-9.148, -3.318, 15.781], [-13.97, 1.108, 15.642], [-12.022, -4.454, 16.405], [-16.96, 2.978, 15.74], [-15.131, -2.547, 15.845], [-5.018, 7.5, 15.901], [-3.117, 1.988, 15.722], [-8.116, 6.371, 16.356], [-6.046, 0.846, 15.672], [-10.98, 5.259, 15.771], [-9.059, -0.267, 15.922], [-13.925, 4.059, 15.684], [-12.214, -1.252, 15.798], [-4.324, 7.628, 12.831], [-2.443, 2.18, 12.831], [-7.333, 6.539, 12.831], [-5.452, 1.09, 12.831], [-10.342, 5.449, 12.831], [-8.461, 0.001, 12.831], [-13.35, 4.359, 12.831], [-11.47, -1.089, 12.831], [-16.359, 3.27, 12.831], [-14.479, -2.179, 12.831], [-4.512, 10.624, 12.83], [-2.631, 5.176, 12.83], [-7.521, 9.535, 12.83], [-5.64, 4.086, 12.83], [-10.53, 8.445, 12.83], [-8.649, 2.997, 12.83], [-13.538, 7.355, 12.83], [-11.658, 1.907, 12.83], [-16.547, 6.266, 12.83], [-14.667, 0.817, 12.83], [-3.006, -1.088, 9.874], [-4.887, 4.36, 9.874], [-6.015, -2.178, 9.874], [-7.896, 3.27, 9.874], [-9.024, -3.268, 9.874], [-10.904, 2.181, 9.874], [-12.033, -4.357, 9.874], [-13.913, 1.091, 9.874], [-15.042, -5.447, 9.874], [-16.922, 0.001, 9.874], [-3.194, 1.908, 9.873], [-5.075, 7.356, 9.873], [-6.203, 0.818, 9.873], [-8.084, 6.266, 9.873], [-9.212, -0.272, 9.873], [-11.092, 5.177, 9.873], [-12.221, -1.361, 9.873], [-14.101, 4.087, 9.873], [-15.23, -2.451, 9.873], [-17.11, 2.997, 9.873], [-5.45, 1.092, 6.986], [-7.33, 6.54, 6.986], [-8.458, 0.002, 6.986], [-10.339, 5.45, 6.986], [-11.467, -1.088, 6.986], [-13.348, 4.361, 6.986], [-14.476, -2.177, 6.986], [-16.357, 3.271, 6.986], [-2.441, 2.181, 6.986], [-4.321, 7.63, 6.986], [-5.638, 4.088, 6.986], [-3.757, -1.361, 6.986], [-8.646, 2.998, 6.986], [-6.766, -2.45, 6.986], [-11.655, 1.908, 6.986], [-9.775, -3.54, 6.986], [-14.664, 0.819, 6.986], [-12.784, -4.63, 6.986], [-2.629, 5.177, 6.986], [-0.748, -0.271, 6.986]]}}, {"contact_thickness": "5 planes", "contact_strains": [0.0126, -0.0171], "area_A2": 184.42, "weight": 0.5, "values": {"electron_barrier_eV": 0.495, "hole_barrier_eV": 0.729, "work_function_of_slab_underside_eV": 4.266, "vacuum_level_change_on_adding_sheet_eV": 0.807, "rigid_work_of_separation_J_per_m2": 0.885, "spacing_between_outer_planes_A": 2.945}, "largest_force_eV_per_A": 0.021, "structure_from_learned_potential": {"cell_A": [[-3.761, 10.897, 0.0], [-15.044, -5.448, 0.0], [0.0, 0.0, 34.945]], "symbols": ["Zr", "Zr", "Se", "Se", "Se", "Se", "Se", "Se", "Zr", "Zr", "Se", "Se", "Se", "Se", "Se", "Se", "Zr", "Zr", "Se", "Se", "Se", "Se", "Se", "Se", "Zr", "Zr", "Se", "Se", "Se", "Se", "Se", "Se", "Zr", "Zr", "Se", "Se", "Se", "Se", "Se", "Se", "Zr", "Zr", "Se", "Se", "Se", "Se", "Se", "Se", "Zr", "Zr", "Se", "Se", "Se", "Se", "Se", "Se", "Zr", "Zr", "Se", "Se", "Se", "Se", "Se", "Se", "Zr", "Zr", "Se", "Se", "Se", "Se", "Se", "Se", "Sn", "Sn", "Sn", "Sn", "Sn", "Sn", "Sn", "Sn", "Sn", "Sn", "Sn", "Sn", "Sn", "Sn", "Sn", "Sn", "Sn", "Sn", "Sn", "Sn", "Sn", "Sn", "Sn", "Sn", "Sn", "Sn", "Sn", "Sn", "Sn", "Sn", "Sn", "Sn", "Sn", "Sn", "Sn", "Sn", "Sn", "Sn", "Sn", "Sn", "Sn", "Sn", "Sn", "Sn", "Sn", "Sn", "Sn", "Sn", "Sn", "Sn", "Sn", "Sn", "Sn", "Sn", "Sn", "Sn", "Sn", "Sn", "Sn", "Sn", "Sn", "Sn", "Sn", "Sn", "Sn", "Sn", "Sn", "Sn", "Sn", "Sn", "Sn", "Sn", "Sn", "Sn", "Sn", "Sn", "Sn", "Sn", "Sn", "Sn", "Sn", "Sn", "Sn", "Sn", "Sn", "Sn", "Sn", "Sn", "Sn", "Sn", "Sn", "Sn", "Sn", "Sn", "Sn", "Sn", "Sn", "Sn", "Sn", "Sn"], "positions_A": [[-16.478, -0.69, 26.292], [-14.628, 2.072, 23.254], [-16.513, 0.673, 21.747], [-14.612, 0.488, 27.939], [-16.508, 3.48, 21.652], [-14.606, 3.579, 27.893], [-16.494, 2.05, 25.249], [-14.61, 4.775, 24.293], [-16.487, 4.769, 26.279], [-14.609, 7.497, 23.272], [-16.461, 6.1, 21.64], [-14.608, 5.929, 27.924], [-16.455, 8.829, 21.745], [-14.614, 9.042, 27.914], [-16.477, 7.489, 25.259], [-14.62, 10.238, 24.327], [-12.733, -0.67, 26.292], [-10.84, 2.045, 23.272], [-12.762, 0.82, 21.69], [-10.852, 0.496, 27.945], [-12.727, 3.305, 21.676], [-10.861, 3.578, 27.904], [-12.738, 2.053, 25.243], [-10.828, 4.768, 24.298], [-12.728, 4.768, 26.275], [-10.862, 7.505, 23.317], [-12.708, 6.11, 21.787], [-10.856, 5.929, 27.93], [-12.732, 9.0, 21.858], [-10.848, 9.038, 27.924], [-12.742, 7.504, 25.281], [-10.835, 10.227, 24.332], [-8.969, -0.67, 26.305], [-7.08, 2.046, 23.264], [-8.98, 0.68, 21.69], [-7.082, 0.493, 27.943], [-8.914, 3.328, 21.671], [-7.087, 3.578, 27.927], [-8.962, 2.039, 25.256], [-7.094, 4.76, 24.331], [-8.967, 4.761, 26.303], [-7.066, 7.478, 23.318], [-8.928, 6.256, 21.706], [-7.083, 5.929, 27.939], [-8.999, 8.725, 21.704], [-7.072, 9.035, 27.91], [-8.962, 7.491, 25.284], [-7.1, 10.219, 24.296], [-5.202, -0.679, 26.302], [-3.328, 2.051, 23.268], [-5.253, 0.736, 21.671], [-3.312, 0.49, 27.923], [-5.18, 3.42, 21.692], [-3.314, 3.576, 27.925], [-5.202, 2.047, 25.258], [-3.309, 4.753, 24.328], [-5.198, 4.755, 26.305], [-3.318, 7.489, 23.263], [-5.197, 5.979, 21.848], [-3.317, 5.927, 27.933], [-5.22, 8.858, 21.785], [-3.32, 9.037, 27.901], [-5.18, 7.478, 25.277], [-3.319, 10.219, 24.294], [-1.44, -0.681, 26.274], [0.455, 2.026, 23.267], [-1.437, 0.791, 21.68], [0.434, 0.49, 27.915], [-1.408, 3.273, 21.701], [0.443, 3.583, 27.914], [-1.437, 2.039, 25.249], [0.44, 4.772, 24.308], [-1.817, 5.638, 18.885], [-0.128, 0.06, 18.649], [-4.738, 4.291, 18.65], [-3.124, -1.07, 18.596], [-7.929, 3.32, 18.743], [-6.121, -2.231, 18.685], [-10.948, 2.237, 18.536], [-9.009, -3.272, 19.418], [-13.859, 1.031, 18.633], [-12.032, -4.454, 18.744], [-17.107, 3.142, 18.78], [-15.216, -2.372, 18.637], [-5.097, 7.349, 19.404], [-3.097, 1.882, 18.556], [-7.986, 6.344, 18.684], [-6.094, 0.801, 18.799], [-10.98, 5.17, 18.597], [-9.259, -0.136, 18.711], [-13.983, 4.046, 18.649], [-12.177, -1.485, 18.818], [-4.324, 7.628, 15.747], [-2.443, 2.18, 15.747], [-7.333, 6.539, 15.747], [-5.452, 1.09, 15.747], [-10.342, 5.449, 15.747], [-8.461, 0.001, 15.747], [-13.35, 4.359, 15.747], [-11.47, -1.089, 15.747], [-16.359, 3.27, 15.747], [-14.479, -2.179, 15.747], [-4.512, 10.624, 15.746], [-2.631, 5.176, 15.746], [-7.521, 9.535, 15.746], [-5.64, 4.086, 15.746], [-10.53, 8.445, 15.746], [-8.649, 2.997, 15.746], [-13.538, 7.355, 15.746], [-11.658, 1.907, 15.746], [-16.547, 6.266, 15.746], [-14.667, 0.817, 15.746], [-3.006, -1.088, 12.832], [-4.887, 4.36, 12.832], [-6.015, -2.178, 12.832], [-7.896, 3.27, 12.832], [-9.024, -3.268, 12.832], [-10.904, 2.181, 12.832], [-12.033, -4.357, 12.832], [-13.913, 1.091, 12.832], [-15.042, -5.447, 12.832], [-16.922, 0.001, 12.832], [-3.194, 1.908, 12.831], [-5.075, 7.356, 12.831], [-6.203, 0.818, 12.831], [-8.084, 6.266, 12.831], [-9.212, -0.272, 12.831], [-11.092, 5.177, 12.831], [-12.221, -1.361, 12.831], [-14.101, 4.087, 12.831], [-15.23, -2.451, 12.831], [-17.11, 2.997, 12.831], [-5.45, 1.092, 9.894], [-7.33, 6.54, 9.894], [-8.458, 0.002, 9.894], [-10.339, 5.45, 9.894], [-11.467, -1.088, 9.894], [-13.348, 4.361, 9.894], [-14.476, -2.177, 9.894], [-16.357, 3.271, 9.894], [-2.441, 2.181, 9.894], [-4.321, 7.63, 9.894], [-5.638, 4.088, 9.894], [-3.757, -1.361, 9.894], [-8.646, 2.998, 9.894], [-6.766, -2.45, 9.894], [-11.655, 1.908, 9.894], [-9.775, -3.54, 9.894], [-14.664, 0.819, 9.894], [-12.784, -4.63, 9.894], [-2.629, 5.177, 9.894], [-0.748, -0.271, 9.894], [-7.893, 3.272, 7.001], [-6.012, -2.177, 7.001], [-10.902, 2.182, 7.001], [-9.021, -3.266, 7.001], [-13.911, 1.092, 7.001], [-12.03, -4.356, 7.001], [-16.92, 0.003, 7.001], [-15.039, -5.446, 7.001], [-4.884, 4.361, 7.001], [-3.004, -1.087, 7.001], [-8.081, 6.268, 7.0], [-6.2, 0.819, 7.0], [-11.09, 5.178, 7.0], [-9.209, -0.27, 7.0], [-14.099, 4.088, 7.0], [-12.218, -1.36, 7.0], [-17.107, 2.999, 7.0], [-15.227, -2.45, 7.0], [-5.072, 7.357, 7.0], [-3.192, 1.909, 7.0]]}, "structure_after_dft": {"cell_A": [[-3.761, 10.897, 0.0], [-15.044, -5.448, 0.0], [0.0, 0.0, 34.945]], "symbols": ["Zr", "Zr", "Se", "Se", "Se", "Se", "Se", "Se", "Zr", "Zr", "Se", "Se", "Se", "Se", "Se", "Se", "Zr", "Zr", "Se", "Se", "Se", "Se", "Se", "Se", "Zr", "Zr", "Se", "Se", "Se", "Se", "Se", "Se", "Zr", "Zr", "Se", "Se", "Se", "Se", "Se", "Se", "Zr", "Zr", "Se", "Se", "Se", "Se", "Se", "Se", "Zr", "Zr", "Se", "Se", "Se", "Se", "Se", "Se", "Zr", "Zr", "Se", "Se", "Se", "Se", "Se", "Se", "Zr", "Zr", "Se", "Se", "Se", "Se", "Se", "Se", "Sn", "Sn", "Sn", "Sn", "Sn", "Sn", "Sn", "Sn", "Sn", "Sn", "Sn", "Sn", "Sn", "Sn", "Sn", "Sn", "Sn", "Sn", "Sn", "Sn", "Sn", "Sn", "Sn", "Sn", "Sn", "Sn", "Sn", "Sn", "Sn", "Sn", "Sn", "Sn", "Sn", "Sn", "Sn", "Sn", "Sn", "Sn", "Sn", "Sn", "Sn", "Sn", "Sn", "Sn", "Sn", "Sn", "Sn", "Sn", "Sn", "Sn", "Sn", "Sn", "Sn", "Sn", "Sn", "Sn", "Sn", "Sn", "Sn", "Sn", "Sn", "Sn", "Sn", "Sn", "Sn", "Sn", "Sn", "Sn", "Sn", "Sn", "Sn", "Sn", "Sn", "Sn", "Sn", "Sn", "Sn", "Sn", "Sn", "Sn", "Sn", "Sn", "Sn", "Sn", "Sn", "Sn", "Sn", "Sn", "Sn", "Sn", "Sn", "Sn", "Sn", "Sn", "Sn", "Sn", "Sn", "Sn", "Sn", "Sn"], "positions_A": [[-16.481, -0.686, 26.266], [-14.62, 2.058, 23.253], [-16.504, 0.659, 21.769], [-14.607, 0.495, 27.898], [-16.5, 3.466, 21.672], [-14.604, 3.586, 27.865], [-16.496, 2.049, 25.253], [-14.611, 4.766, 24.268], [-16.488, 4.766, 26.246], [-14.612, 7.499, 23.254], [-16.474, 6.097, 21.668], [-14.604, 5.937, 27.87], [-16.47, 8.837, 21.764], [-14.608, 9.046, 27.892], [-16.478, 7.482, 25.26], [-14.62, 10.226, 24.302], [-12.732, -0.678, 26.264], [-10.846, 2.026, 23.255], [-12.76, 0.794, 21.705], [-10.847, 0.501, 27.892], [-12.729, 3.291, 21.693], [-10.855, 3.586, 27.873], [-12.731, 2.042, 25.25], [-10.836, 4.759, 24.264], [-12.727, 4.761, 26.235], [-10.863, 7.503, 23.295], [-12.721, 6.133, 21.763], [-10.855, 5.938, 27.871], [-12.728, 8.972, 21.825], [-10.841, 9.043, 27.887], [-12.739, 7.502, 25.268], [-10.839, 10.22, 24.297], [-8.966, -0.673, 26.265], [-7.083, 2.04, 23.234], [-8.981, 0.623, 21.727], [-7.077, 0.498, 27.887], [-8.921, 3.356, 21.674], [-7.092, 3.584, 27.889], [-8.959, 2.038, 25.246], [-7.09, 4.756, 24.298], [-8.968, 4.759, 26.255], [-7.065, 7.47, 23.294], [-8.943, 6.242, 21.712], [-7.089, 5.936, 27.887], [-8.985, 8.73, 21.711], [-7.075, 9.039, 27.871], [-8.965, 7.489, 25.27], [-7.093, 10.217, 24.263], [-5.2, -0.678, 26.255], [-3.321, 2.059, 23.256], [-5.243, 0.706, 21.68], [-3.314, 0.494, 27.873], [-5.183, 3.464, 21.728], [-3.321, 3.583, 27.895], [-5.21, 2.043, 25.247], [-3.311, 4.753, 24.305], [-5.202, 4.754, 26.267], [-3.318, 7.477, 23.247], [-5.201, 6.007, 21.822], [-3.322, 5.935, 27.893], [-5.208, 8.829, 21.756], [-3.327, 9.041, 27.87], [-5.187, 7.475, 25.266], [-3.32, 10.214, 24.268], [-1.442, -0.679, 26.234], [0.448, 2.03, 23.262], [-1.439, 0.798, 21.699], [0.434, 0.496, 27.867], [-1.414, 3.293, 21.713], [0.44, 3.59, 27.898], [-1.441, 2.043, 25.257], [0.438, 4.766, 24.291], [-1.915, 5.596, 18.888], [-0.139, 0.02, 18.668], [-4.882, 4.224, 18.745], [-3.142, -1.036, 18.615], [-8.034, 3.253, 18.85], [-6.093, -2.203, 18.723], [-11.032, 2.177, 18.587], [-8.998, -3.311, 19.296], [-13.922, 1.003, 18.671], [-12.113, -4.474, 18.78], [-17.037, 3.138, 18.814], [-15.182, -2.36, 18.672], [-5.125, 7.405, 19.275], [-3.038, 1.928, 18.596], [-8.02, 6.304, 18.716], [-6.038, 0.849, 18.874], [-10.969, 5.136, 18.617], [-9.181, -0.112, 18.75], [-13.971, 4.071, 18.669], [-12.127, -1.474, 18.826], [-4.324, 7.628, 15.757], [-2.443, 2.18, 15.757], [-7.333, 6.539, 15.757], [-5.452, 1.09, 15.757], [-10.342, 5.449, 15.757], [-8.461, 0.001, 15.757], [-13.35, 4.359, 15.757], [-11.47, -1.089, 15.757], [-16.359, 3.27, 15.757], [-14.479, -2.179, 15.757], [-4.512, 10.624, 15.756], [-2.631, 5.176, 15.756], [-7.521, 9.535, 15.756], [-5.64, 4.086, 15.756], [-10.53, 8.445, 15.756], [-8.649, 2.997, 15.756], [-13.538, 7.355, 15.756], [-11.658, 1.907, 15.756], [-16.547, 6.266, 15.756], [-14.667, 0.817, 15.756], [-3.006, -1.088, 12.842], [-4.887, 4.36, 12.842], [-6.015, -2.178, 12.842], [-7.896, 3.27, 12.842], [-9.024, -3.268, 12.842], [-10.904, 2.181, 12.842], [-12.033, -4.357, 12.842], [-13.913, 1.091, 12.842], [-15.042, -5.447, 12.842], [-16.922, 0.001, 12.842], [-3.194, 1.908, 12.842], [-5.075, 7.356, 12.842], [-6.203, 0.818, 12.842], [-8.084, 6.266, 12.842], [-9.212, -0.272, 12.842], [-11.092, 5.177, 12.842], [-12.221, -1.361, 12.842], [-14.101, 4.087, 12.842], [-15.23, -2.451, 12.842], [-17.11, 2.997, 12.842], [-5.45, 1.092, 9.908], [-7.33, 6.54, 9.908], [-8.458, 0.002, 9.908], [-10.339, 5.45, 9.908], [-11.467, -1.088, 9.908], [-13.348, 4.361, 9.908], [-14.476, -2.177, 9.908], [-16.357, 3.271, 9.908], [-2.441, 2.181, 9.908], [-4.321, 7.63, 9.908], [-5.638, 4.088, 9.907], [-3.757, -1.361, 9.907], [-8.646, 2.998, 9.907], [-6.766, -2.45, 9.907], [-11.655, 1.908, 9.907], [-9.775, -3.54, 9.907], [-14.664, 0.819, 9.907], [-12.784, -4.63, 9.907], [-2.629, 5.177, 9.907], [-0.748, -0.271, 9.907], [-7.893, 3.272, 7.017], [-6.012, -2.177, 7.017], [-10.902, 2.182, 7.017], [-9.021, -3.266, 7.017], [-13.911, 1.092, 7.017], [-12.03, -4.356, 7.017], [-16.92, 0.003, 7.017], [-15.039, -5.446, 7.017], [-4.884, 4.361, 7.017], [-3.004, -1.087, 7.017], [-8.081, 6.268, 7.016], [-6.2, 0.819, 7.016], [-11.09, 5.178, 7.016], [-9.209, -0.27, 7.016], [-14.099, 4.088, 7.016], [-12.218, -1.36, 7.016], [-17.107, 2.999, 7.016], [-15.227, -2.45, 7.016], [-5.072, 7.357, 7.016], [-3.192, 1.909, 7.016]]}}], "notes_on_the_results": {"notes": ["in the first cell, the contact's top atoms have rearranged, by up to 0.58 Å over the learned potential's relaxation and DFT's, while the slab's underside was held flat, so the barriers and the step in the vacuum level include any change that this makes in the contact", "in the second cell, the contact's top atoms have rearranged, by up to 0.52 Å over the learned potential's relaxation and DFT's, while the slab's underside was held flat, so the barriers and the step in the vacuum level include any change that this makes in the contact", "a bond in the sheet has changed by over 10%, so the barriers only say where the free sheet's edges would lie"]}, "run_times": ["starting structure from the learned potential PET-MAD, 2 runs (152 to 172 atoms): 98 to 217 s each on 16 vCPUs (AMD EPYC, Intel Xeon).", "r²SCAN+rVV10 relaxation in our DFT code, 2 runs (152 to 172 atoms): 818 to 2,224 s each on 60 vCPUs (AMD EPYC).", "r²SCAN+rVV10 single point in our DFT code, 2 runs (152 to 172 atoms): 326 to 505 s each on 60 vCPUs (AMD EPYC).", "r²SCAN+rVV10 single points on the whole and its two parts in our DFT code, 2 runs (152 to 172 atoms): 420 to 796 s each on 60 vCPUs (AMD EPYC).", "single point in r²SCAN+rVV10, in our DFT code (80 atoms): 92 s on 16 vCPUs (AMD EPYC).", "single point in r²SCAN+rVV10, in our DFT code (100 atoms): 127 s on 32 vCPUs (Intel Xeon)."]}